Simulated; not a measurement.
{"formula": "ZrPtZn5", "space_group": "P4/mmm", "property": "plasma frequency and Fermi velocity", "method": {"name": "r²SCAN", "program": "The DFT code and BoltzTraP2 26.3.1", "known_error": "In our tests on 28 metals, its plasma frequencies missed the measured ones by 13% in the median and were mostly too high, most of all in the magnets Fe and FeSn, at 1.7 and 2.6 times the measured."}, "notes": ["BoltzTraP2 interpolated the bands from 1086 irreducible k-points. The sums over the Fermi surface are at 300 K, without spin–orbit coupling. The plasma frequency is Drude's, unscreened. All electrons are taken to have one mean free path λ, which isn't calculated. Correlations that make electrons heavier are left out."], "structure": {"cell": {"a": 4.293, "c": 6.323}, "sites": [["Zr", "1a", 0, 0, 0], ["Pt", "1b", 0, 0, 0.5], ["Zn", "1c", 0.5, 0.5, 0], ["Zn", "4i", 0, 0.5, 0.285]], "relaxed_in": "r²SCAN", "starting_structure": "a calculated one from the Alexandria database"}, "values": {"plasma_frequency_eV": 4.82, "rms_fermi_velocity_1e5_m_per_s": 6.94, "resistivity_times_mean_free_path_1e-16_ohm_m2": 15.4, "lowest_plasma_frequency_eV": 4.66, "highest_plasma_frequency_eV": 5.12, "resistivity_times_mean_free_path_along_best_axis_1e-16_ohm_m2": 13.4, "resistivity_times_mean_free_path_along_worst_axis_1e-16_ohm_m2": 16.6}, "ground_state": {"method": "r²SCAN", "program": "dft", "energy_above_hull_meV_per_atom": 25, "magnetic_order": "none"}, "notes_on_the_results": {"notes": ["The plasma frequency is 4.66 eV in the ab plane and 5.12 along c, with a root mean square of 4.82. On their own k-mesh, these sums have 0.31 states per eV and atom at the Fermi level.", "The resistivity times λ is 16.6 × 10⁻¹⁶ Ω m² in the ab plane and 13.4 along c, with a harmonic mean of 15.4."]}, "run_times": {"this_property": ["r²SCAN single point with band energies, 2 runs (7 atoms, 392 k-points): 16 s (bands at 168 k-points) and 17 s (bands at 75 k-points) on 4 vCPUs (AMD EPYC).", "r²SCAN single point with band energies, 5 runs (7 atoms, 392 k-points): from 8 s (bands at 320 k-points) to 13 s (bands at 1,086 k-points) on 16 vCPUs (AMD EPYC), summing to 47 s.", "BoltzTraP2, band interpolation and Boltzmann transport, 4 runs (7 atoms, 6 bands): from 7 s (75 irreducible k-points) to 13 s (1,086 irreducible k-points) on 4 vCPUs (AMD EPYC), summing to 34 s.", "Together these used 17 vCPU-minutes."]}}